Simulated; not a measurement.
{"formula": "CaSb2O4", "space_group": "C2/m", "property": "Seebeck coefficient against doping and temperature", "of": {"carriers": "electrons"}, "method": {"name": "Boltzmann equation at a constant relaxation time, on HSE06's bands with spin–orbit coupling, as our own script fitted them to its levels and r²SCAN's", "program": "The DFT code and BoltzTraP2 26.3.1", "known_error": "In our only tests with gaps over 1 eV in r²SCAN, on three oxides and TiCoSb, whose gaps reach 2.2 eV, it fell short of all 14 measured coefficients, typically by a third. Our checks add no k-points between the lines that a note describes, so a value can occasionally be off by several times what they show, above all where many bands cross near an edge, as in a supercell."}, "notes": ["Each mass is that of one parabolic band with as many electrons and the same conductivity or Seebeck coefficient.", "While one sign of carrier conducts, the coefficient depends on how the relaxation time changes with energy, and not on its length. The second set of values has scattering in proportion to the density of states, which in doped crystals missed measurements by more, nearly always falling short, and sometimes had the wrong sign.", "Doping only moves the Fermi level in the static crystal's bands, which is crude at 10²¹ per cm³. Phonon drag and polarons are left out, and whether the crystal can be so doped or so heated isn't calculated.", "The remaining notes are on the crystal's structure and ground state.", "The gap in r²SCAN+rVV10 is typically 20 to 30% too narrow, by our tests."], "caution": "Some of these results are doubtful; see the notes after them.", "structure": {"cell": {"a": 18.975, "b": 4.083, "c": 5.958, "beta": 96.84}, "sites": [["Ca", "4i", 0.2413, 0, 0.2537], ["Sb", "4i", 0.0986, 0, 0.8411], ["Sb", "4i", 0.4127, 0, 0.708], ["O", "4i", 0.1007, 0, 0.1866], ["O", "4i", 0.2, 0, 0.8623], ["O", "4i", 0.3137, 0, 0.5929], ["O", "4i", 0.4046, 0, 0.0474]], "relaxed_in": "r²SCAN+rVV10", "starting_structure": "a guess, made by putting other elements into another crystal's structure, and relaxing or resizing it with learned potentials"}, "values": {"net_doping_per_cm3": [1e+18, 1e+19, 1e+20, 1e+21], "seebeck_coefficient_microvolt_per_K": {"300 K": [-583, -385, -192, -53], "600 K": [-661, -463, -268, -107], "900 K": [-721, -523, -327, -155]}, "seebeck_coefficient_with_scattering_by_density_of_states_microvolt_per_K": {"300 K": [-558, -362, -181, 24], "600 K": [-626, -427, -230, -30], "900 K": [-664, -466, -268, -79]}, "seebeck_coefficient_by_axis_microvolt_per_K": {"best conducting": {"300 K": [-600, -402, -206, -59], "600 K": [-677, -478, -282, -121], "900 K": [-739, -541, -345, -171]}, "second": {"300 K": [-567, -369, -176, -42], "600 K": [-640, -442, -246, -76], "900 K": [-689, -491, -294, -116]}, "third": {"300 K": [-527, -329, -136, null], "600 K": [-605, -407, -213, null], "900 K": [-665, -467, -272, null]}}, "conductivity_over_relaxation_time_1e18_per_ohm_m_s": {"300 K": [0.027, 0.27, 2.6, 20], "600 K": [0.023, 0.23, 2.3, 18], "900 K": [0.02, 0.2, 1.9, 16]}, "conductivity_over_relaxation_time_by_axis_1e18_per_ohm_m_s": {"best conducting": {"300 K": [0.043, 0.43, 4.4, 40], "600 K": [0.042, 0.42, 4.2, 37], "900 K": [0.038, 0.38, 3.8, 35]}, "second": {"300 K": [0.035, 0.35, 3.2, 21], "600 K": [0.026, 0.26, 2.5, 17], "900 K": [0.02, 0.2, 1.9, 14]}, "third": {"300 K": [0.0024, 0.024, 0.19, null], "600 K": [0.0013, 0.013, 0.12, null], "900 K": [0.00087, 0.0086, 0.081, null]}}, "fermi_level_above_the_conduction_band_bottom_eV": {"300 K": [-0.12, -0.05, 0.01, 0.17], "600 K": [-0.28, -0.16, -0.04, 0.15], "900 K": [-0.48, -0.29, -0.11, 0.11]}, "conductivity_mass_in_electron_masses": {"300 K": [1.0, 1.1, 1.1, 1.4], "600 K": [1.2, 1.2, 1.2, 1.5], "900 K": [1.4, 1.4, 1.5, 1.7]}, "seebeck_mass_in_electron_masses": {"300 K": [2.0, 2.0, 1.9, 1.8], "600 K": [1.8, 1.8, 1.8, 1.9], "900 K": [1.9, 1.9, 2.0, 2.1]}, "highest_power_factor_over_relaxation_time_1e10_W_per_m_K2_s": {"300 K": 9.8, "600 K": 21, "900 K": 40}, "doping_at_that_power_factor_per_cm3": {"300 K": 1e+20, "600 K": 5e+20, "900 K": 1e+21}, "seebeck_coefficient_at_that_power_factor_microvolt_per_K": {"300 K": -167, "600 K": -149, "900 K": -155}, "gap_of_these_bands_eV": 3.66}, "ground_state": {"method": "r²SCAN+rVV10", "program": "dft", "energy_above_hull_meV_per_atom": 16, "magnetic_order": "none"}, "notes_on_the_results": {"notes": ["The bands are r²SCAN's, corrected by a fit to HSE06's own levels at 39 k-points. Near the edges the fit misses a point that is left out of it by about 6 meV, on average.", "The bands have a gap of 3.66 eV, against a gap of 3.06 eV in r²SCAN with spin–orbit coupling.", "Within 0.3 eV of their bottom, the conduction bands have minima at a point near k = (0, 0.42, 0.5) (2 valleys), at the zone-boundary point k = (0.5, 0.5, −0.5) (one valley, 0.16 eV higher) and at the zone-boundary point k = (0, 0, 0.5) (one valley, 0.17 eV higher). Here k is in the reciprocal axes of the conventional cell. Valleys with a barrier of under 15 meV between them count as one. Where two bands cross, the interpolation can make the crossing look like a valley.", "The sums count the calculated bands' states within 1.2 eV of the band edges, with BoltzTraP2's limit on the Fermi function's argument (fd._FD_XMAX) set to 60. For the second set, our script finds the mean squared velocity at each energy in bins of 0.005 meV, on up to eight randomly shifted k-meshes.", "BoltzTraP2 interpolated the bands from 622 k-points that symmetry leaves distinct, and misses further points near the edges by about 1 meV. The crystal's lattice planes lie up to 9.4 Å apart, so each k-point near a band edge was put on a line of 16 across the zone, at right angles to those planes. As a check, the sums were repeated with lines of half as many, and with a Fourier series that is smoother from one line to the next, each time with other random shifts. That changes the given tables of Seebeck coefficients and conductivities by 1% or less, with a coefficient's size taken as at least 86 μV/K and at most 500. The values along an axis are null wherever it conducts under 2% as well as the best, since the fit's errors of a few meV can exceed the bands' own dispersion along it.", "The values without an axis are for grains of all orientations side by side. In so low a symmetry the axes are the conductivity's principal ones, which are found anew at each doping and temperature. It can conduct under 5% as well along the third as it does at best, so the coefficient there is of little use.", "The highest power factor is sought among the dopings of 10¹⁷ to 10²¹ per cm³ that give the coefficient the carriers' own sign, and leave the Fermi level within 0.5 eV of the gap. At 900 K it is still rising at one of those limits.", "The remaining notes are on the crystal's structure and ground state.", "Learned potentials relaxed some other structures of this formula and put them higher, and DFT didn't calculate them, so one may still be lower."]}, "run_times": {"this_property": ["r²SCAN single point (14 atoms, 48 k-points): 12 s on 4 vCPUs (AMD EPYC).", "r²SCAN single point (14 atoms, 200 k-points): 8 s on 16 vCPUs (AMD EPYC).", "r²SCAN single point with band energies (14 atoms, 48 k-points, bands at 94 k-points): 10 s on 16 vCPUs (AMD EPYC).", "r²SCAN single point with band energies, 2 runs (14 atoms, 48 k-points): 16 s (bands at 35 k-points) and 18 s (bands at 45 k-points) on 4 vCPUs (AMD EPYC).", "r²SCAN+SOC single point with band energies, 6 runs (14 atoms, 48 k-points): from 8 s (bands at 3 k-points) to 35 s (bands at 9 k-points) on 16 vCPUs, summing to 2.5 min.", "Gaussian-process model of a hybrid's correction to the bands, 3 runs: 1 s each on 4 vCPUs (AMD EPYC), summing to 3 s.", "HSE06+SOC single point with band energies, 2 runs (14 atoms, 25 k-points, light settings): 85 s (bands at 12 k-points) and 2.3 min (bands at 18 k-points) on 16 vCPUs.", "r²SCAN+SOC single point with band energies, 4 runs (14 atoms, 48 k-points, bands at 98 k-points): 68 to 88 s each on 16 vCPUs (Intel Xeon), summing to 5.0 min.", "BoltzTraP2, band interpolation and Boltzmann transport, 3 runs (14 atoms, 8 bands): from 13 s (316 irreducible k-points) to 20 s (622 irreducible k-points) on 4 vCPUs (AMD EPYC), summing to 51 s.", "BoltzTraP2, band interpolation and search for valleys (14 atoms, 8 bands, 236 irreducible k-points): 4 s on 4 vCPUs (AMD EPYC).", "Together these used 3.2 vCPU-hours."]}}